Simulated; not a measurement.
{"formula": "Tl2FeSnF6", "space_group": "Pmmn", "property": "effective masses", "method": {"name": "r²SCAN+U without spin–orbit coupling or phonons, as the bare bands' conductivity masses, averaged over each edge's carriers at 300 K", "program": "The DFT code and BoltzTraP2 26.3.1"}, "notes": ["The layers lie in the ab plane.", "A carrier's mass is the harmonic mean over directions.", "The distance to the next band is the least at one k-point, among the states within 0.1 eV of the edge.", "The masses are averaged over magnetic domains.", "Spin–orbit coupling on its heavy atoms can change the masses markedly.", "The moments are held in their order, which a real crystal may have lost at 300 K. Another order, even of nearly the same energy, can halve or double a heavy mass.", "Values are capped at 50 mₑ. A heavier mass is only rough, and the interpolation's noise can make it far too light.", "These masses can depend strongly on the U, and with the same U two codes differed by a quarter in one of our tests. Real carriers in such a crystal may hop as small polarons, which are left out.", "The remaining notes are on the crystal's structure and ground state.", "In our tests on five chlorides and bromides, the gap in r²SCAN with a U was up to 1.5 eV too narrow. We have tested no fluoride, whose gap may be several eV too narrow.", "With spin–orbit coupling a gap in r²SCAN+U is usually too narrow, so it needn't be nearer the real one than the gap without.", "r²SCAN+U can choose the wrong magnetic order, or give one to a crystal that really has none."], "caution": "Some of these results are doubtful; see the notes after them.", "structure": {"origin_choice": 2, "cell": {"a": 6.039, "b": 8.486, "c": 7.052}, "sites": [["Tl", "4e", 0.25, 0.5231, 0.2639], ["Fe", "2a", 0.25, 0.25, 0.8148], ["Sn", "2b", 0.25, 0.75, 0.7689], ["F", "4e", 0.25, 0.0032, 0.8535], ["F", "4f", -0.008, 0.25, 0.0185], ["F", "4f", 0.0075, 0.25, 0.6206]], "relaxed_in": "r²SCAN+U (U = 2.5 eV on Fe)", "starting_structure": "a calculated one from the Alexandria database"}, "values": {"electron_mass_mₑ": 0.86, "electron_masses_by_direction_mₑ": {"along b": 0.62, "along a": 0.62, "along c": 3.9}, "electron_mass_within_layers_mₑ": 0.62, "electron_density_of_states_mass_mₑ": 2.3, "effective_density_of_conduction_states_at_300_K_per_cm3": 9e+19, "distance_to_the_next_conduction_band_of_its_spin_eV": 0.18, "hole_mass_mₑ": "over 50", "hole_masses_by_direction_mₑ": {"along a": "over 50", "along b": "over 50", "along c": "over 50"}, "hole_mass_within_layers_mₑ": "over 50", "hole_density_of_states_mass_mₑ": 24, "effective_density_of_valence_states_at_300_K_per_cm3": 3e+21, "distance_to_the_next_valence_band_of_its_spin_eV": 0.0}, "ground_state": {"method": "r²SCAN+U", "program": "dft", "energy_above_hull_meV_per_atom": 62, "magnetic_order": "antiferromagnetic"}, "notes_on_the_results": {"notes": ["Holes: 160 mₑ along a, 1200 along b and 1800 along c, with a harmonic mean of 390. Within the layers the mass runs from 160 mₑ along a to 1200 along b, with a harmonic mean of 280. Their density-of-states mass, with all bands and valleys, is 24.0 mₑ. At the edge's own wavevector, the next band of its spin lies 0.04 eV lower. Among the states within 0.1 eV of the edge, that vertical distance falls to zero.", "The magnetic cell is twice as large as the crystal's primitive cell. That folds the bands, so the next band can be the same one, brought from another wavevector.", "The remaining notes are on the crystal's structure and ground state.", "The crystal's relaxation moved far from the starting structure.", "The ground state's band edges weren't searched for again with spin–orbit coupling, so its gap with that may be too wide."], "on_the_method": {"known_error": "We have no test on magnets or on bands as narrow as its holes', whose masses depend strongly on the functional and the U, and whose real carriers often hop as small polarons."}}, "run_times": {"this_property": ["r²SCAN+U single point with band energies, 7 runs (40 atoms, 54 k-points, spin-polarised): from 40 s (bands at 1 k-point) to 11 min (bands at 320 k-points) on 16 vCPUs (Intel Xeon), summing to 31 min.", "BoltzTraP2, band interpolation and Boltzmann transport (40 atoms, 12 bands, 503 irreducible k-points): 18 s on 4 vCPUs (AMD EPYC).", "Together these used 8.2 vCPU-hours."]}}